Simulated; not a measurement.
{"formula": "Sr2Si", "space_group": "Pnma", "property": "Seebeck coefficient against doping and temperature", "of": {"carriers": "electrons"}, "method": {"name": "Boltzmann equation at a constant relaxation time, on r²SCAN's bands with spin–orbit coupling", "program": "The DFT code and BoltzTraP2 26.3.1", "known_error": "In our tests on 18 doped crystals with gaps under 1 eV in r²SCAN, it missed 76 measured coefficients by 24 μV/K in the median, and nine in ten by under 100. Our checks add no k-points between the lines that a note describes, so a value can occasionally be off by several times what they show, above all where many bands cross near an edge, as in a supercell."}, "notes": ["The undoped values hang on the gap, and the coefficient above all on the assumption that electrons and holes have the same relaxation time. At 300 K they hold only for a perfect crystal, since a real one's defects can outnumber so few carriers.", "Each mass is that of one parabolic band with as many electrons and the same conductivity or Seebeck coefficient. Those are of the electrons alone, and count the undoped crystal's own among them.", "The values without an axis are for grains of all orientations side by side.", "While one sign of carrier conducts, the coefficient depends on how the relaxation time changes with energy, and not on its length. The second set of values has scattering in proportion to the density of states, which in doped crystals missed measurements by more, nearly always falling short, and sometimes had the wrong sign.", "Doping only moves the Fermi level in the static crystal's bands, which is crude at 10²¹ per cm³. Phonon drag and polarons are left out, and whether the crystal can be so doped or so heated isn't calculated."], "caution": "Some of these results are doubtful; see the notes after them.", "structure": {"cell": {"a": 8.132, "b": 5.142, "c": 9.58}, "sites": [["Sr", "4c", 0.0187, 0.25, 0.1739], ["Sr", "4c", 0.1506, 0.25, 0.5785], ["Si", "4c", 0.2532, 0.25, 0.8985]], "relaxed_in": "r²SCAN", "starting_structure": "a measured one from the Crystallography Open Database"}, "values": {"net_doping_per_cm3": [1e+18, 1e+19, 1e+20, 1e+21], "seebeck_coefficient_microvolt_per_K": {"300 K": [-351, -167, -51, -36], "600 K": [-441, -258, -112, -75], "900 K": [-295, -320, -178, -104]}, "seebeck_coefficient_with_scattering_by_density_of_states_microvolt_per_K": {"300 K": [-301, -122, -17, 16], "600 K": [-385, -195, -39, 31], "900 K": [-339, -243, -74, 32]}, "seebeck_coefficient_by_axis_microvolt_per_K": {"a": {"300 K": [-354, -170, -52, -53], "600 K": [-441, -262, -121, -99], "900 K": [-239, -330, -201, -130]}, "b": {"300 K": [-349, -165, -48, -33], "600 K": [-436, -251, -102, -63], "900 K": [-300, -308, -159, -84]}, "c": {"300 K": [-360, -176, -60, -27], "600 K": [-460, -275, -134, -75], "900 K": [-339, -350, -205, -113]}}, "conductivity_over_relaxation_time_1e18_per_ohm_m_s": {"300 K": [0.098, 0.94, 7.2, 40], "600 K": [0.087, 0.83, 6.7, 38], "900 K": [0.23, 0.73, 5.9, 34]}, "conductivity_over_relaxation_time_by_axis_1e18_per_ohm_m_s": {"a": {"300 K": [0.053, 0.51, 4.1, 30], "600 K": [0.048, 0.46, 3.9, 29], "900 K": [0.14, 0.43, 3.5, 27]}, "b": {"300 K": [0.2, 1.9, 14, 58], "600 K": [0.17, 1.6, 12, 54], "900 K": [0.42, 1.3, 10, 48]}, "c": {"300 K": [0.046, 0.45, 4.1, 33], "600 K": [0.044, 0.43, 4.0, 30], "900 K": [0.13, 0.42, 3.7, 27]}}, "undoped_seebeck_coefficient_microvolt_per_K": {"300 K": -374, "600 K": -282, "900 K": -250}, "undoped_seebeck_coefficient_with_scattering_by_density_of_states_microvolt_per_K": {"300 K": -964, "600 K": -523, "900 K": -350}, "undoped_seebeck_coefficient_by_axis_microvolt_per_K": {"a": {"300 K": -157, "600 K": -121, "900 K": -173}, "b": {"300 K": -383, "600 K": -314, "900 K": -262}, "c": {"300 K": -660, "600 K": -372, "900 K": -299}}, "undoped_conductivity_over_relaxation_time_1e18_per_ohm_m_s": {"300 K": 1.1e-05, "600 K": 0.014, "900 K": 0.2}, "undoped_conductivity_over_relaxation_time_by_axis_1e18_per_ohm_m_s": {"a": {"300 K": 6.8e-06, "600 K": 0.0091, "900 K": 0.13}, "b": {"300 K": 2.2e-05, "600 K": 0.027, "900 K": 0.36}, "c": {"300 K": 4.4e-06, "600 K": 0.0067, "900 K": 0.11}}, "undoped_carriers_of_each_sign_per_cm3": {"300 K": 77000000000000.0, "600 K": 1.3e+17, "900 K": 2.3e+18}, "fermi_level_above_the_conduction_band_bottom_eV": {"300 K": [-0.04, 0.03, 0.2, 0.48], "600 K": [-0.14, -0.01, 0.18, 0.46], "900 K": [-0.19, -0.09, 0.13, 0.42]}, "conductivity_mass_in_electron_masses": {"300 K": [0.29, 0.3, 0.39, 0.7], "600 K": [0.33, 0.34, 0.42, 0.75], "900 K": [0.4, 0.41, 0.48, 0.83]}, "seebeck_mass_in_electron_masses": {"300 K": [0.33, 0.33, 0.37, 1.2], "600 K": [0.36, 0.36, 0.45, 1.3], "900 K": [0.45, 0.45, 0.57, 1.3]}, "highest_power_factor_over_relaxation_time_1e10_W_per_m_K2_s": {"300 K": 6.1, "600 K": 21, "900 K": 37}, "doping_at_that_power_factor_per_cm3": {"300 K": 6e+20, "600 K": 1e+21, "900 K": 1e+21}, "seebeck_coefficient_at_that_power_factor_microvolt_per_K": {"300 K": -47, "600 K": -75, "900 K": -104}, "with_a_coefficient_of_at_least_100_microvolt_per_K": {"highest_power_factor_over_relaxation_time_1e10_W_per_m_K2_s": {"300 K": 2.7, "600 K": 9.5}, "doping_at_that_power_factor_per_cm3": {"300 K": 1e+19, "600 K": 2e+20}, "seebeck_coefficient_at_that_power_factor_microvolt_per_K": {"300 K": -141, "600 K": -100}}, "gap_of_these_bands_eV": 0.62}, "ground_state": {"method": "r²SCAN", "program": "dft", "energy_above_hull_meV_per_atom": 0, "magnetic_order": "none"}, "notes_on_the_results": {"notes": ["The undoped crystal's own electrons and holes change the coefficient by 10 μV/K or more up to 10¹⁹ per cm³ at 900 K, and the second set's often at heavier doping and lower temperature too. Those values hang on the gap, and on giving electrons and holes the same relaxation time. r²SCAN usually makes a gap too narrow.", "The bands have a gap of 0.62 eV, against a gap of 0.62 eV without spin–orbit coupling.", "Within 0.3 eV of their bottom, the conduction bands have minima at Γ (one valley).", "The sums count the calculated bands' states within 1.2 eV of the band edges, with BoltzTraP2's limit on the Fermi function's argument (fd._FD_XMAX) set to 60. For the second set, our script finds the mean squared velocity at each energy in bins of 0.005 meV, on up to eight randomly shifted k-meshes.", "BoltzTraP2 interpolated the bands from 503 k-points that symmetry leaves distinct, and misses further points near the edges by about 1 meV. The crystal's lattice planes lie up to 9.6 Å apart, so each k-point near a band edge was put on a line of 12 across the zone, at right angles to those planes. As a check, the sums were repeated with lines of half as many, and with a Fourier series that is smoother from one line to the next, each time with other random shifts. That changes the given tables of Seebeck coefficients and conductivities by 5% or less, with a coefficient's size taken as at least 86 μV/K and at most 500.", "The highest power factor is sought among the dopings of 10¹⁷ to 10²¹ per cm³ that give the coefficient the carriers' own sign, and leave the Fermi level within 0.5 eV of the gap. At 600 and 900 K it is still rising at one of those limits. At 300 and 600 K its coefficient is under 100 μV/K in size, so the carriers' own conduction of heat would leave a poor thermoelectric.", "The remaining notes are on the crystal's structure and ground state.", "At its size, the gap in r²SCAN is typically 20 to 40% too narrow, by our tests, and can be under half the real one."]}, "run_times": {"this_property": ["r²SCAN+SOC single point with band energies, 6 runs (12 atoms, 54 k-points): from 21 s (bands at 28 k-points) to 1.7 min (bands at 157 k-points) on 16 vCPUs, summing to 5.3 min.", "BoltzTraP2, band interpolation and Boltzmann transport, 3 runs (12 atoms, 17 bands): from 17 s (503 irreducible k-points) to 22 s (384 irreducible k-points) on 4 vCPUs (AMD EPYC), summing to 59 s.", "BoltzTraP2, band interpolation and search for valleys (12 atoms, 17 bands, 196 irreducible k-points): 5 s on 4 vCPUs (Intel Xeon).", "Together these used 89 vCPU-minutes."]}}